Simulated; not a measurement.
{"formula": "CuInZrSe3", "space_group": "Cmcm", "property": "electric field gradients and quadrupole couplings", "method": {"name": "r²SCAN", "program": "dft", "known_error": "In our tests on 74 crystals, 83 quadrupole couplings of various elements lay typically 10% from the measured ones, and within 25% four times in five, though small ones can be far off."}, "notes": ["The gradients are for atoms at rest. Vzz is the tensor's principal value of largest size. A coupling is the size of eQVzz/h, for the isotope's tabulated quadrupole moment Q (Stone, IAEA, INDC(NDS)-0833, 2021). A site's number counts its element's sites in the structure's order.", "Spin–orbit coupling is left out, which can move the gradients at and beside In. In our tests it moved some heavy elements' by next to nothing, and Bi's in Bi₂Se₃ by over half.", "The remaining notes are on the crystal's structure and ground state.", "r²SCAN puts Cu's and Ag's filled d levels too high, so such a compound's gap is typically 0.6 to 1.1 eV too narrow, and can close."], "caution": "Some of these results are doubtful; see the notes after them.", "structure": {"cell": {"a": 3.845, "b": 14.426, "c": 10.137}, "sites": [["Cu", "4c", 0, 0.4647, 0.25], ["In", "4c", 0, 0.749, 0.25], ["Zr", "4a", 0, 0, 0], ["Se", "4c", 0, 0.0691, 0.25], ["Se", "8f", 0, 0.3716, 0.0532]], "relaxed_in": "r²SCAN", "starting_structure": "a calculated one from the Open Quantum Materials Database"}, "values": {"sites": {"Cu": {"Vzz_1e21_V_per_m2": 0.82, "asymmetry": 0.27, "Vzz_axis": "along c", "isotope": "63Cu", "quadrupole_coupling_size_MHz": 4.36, "highest_NQR_line_MHz": 2.2}, "In": {"Vzz_1e21_V_per_m2": 1.28, "asymmetry": 0.94, "isotope": "115In", "quadrupole_coupling_size_MHz": 23.8, "highest_NQR_line_MHz": 3.67}, "Zr": {"Vzz_1e21_V_per_m2": 2.38, "asymmetry": 0.99, "isotope": "91Zr", "quadrupole_coupling_size_MHz": 10.1, "highest_NQR_line_MHz": 2.68}, "Se1": {"Vzz_1e21_V_per_m2": -5.22, "asymmetry": 0.08}, "Se2": {"Vzz_1e21_V_per_m2": 5.99, "asymmetry": 0.33}}}, "ground_state": {"method": "r²SCAN", "program": "dft", "energy_above_hull_meV_per_atom": 51, "magnetic_order": "none"}, "notes_on_the_results": {"notes": ["By Löwdin's projections, Cu's d orbitals hold 9.75 electrons, and dxy + dx²−y² − (dxz + dyz)/2 − dz² is +0.04, with z along the axis of Vzz. These counts move charge from anions to cations, so they compare only between sites with like neighbours, and to about 0.03 electron. A positive imbalance makes Vzz more positive, but uneven p orbitals, which aren't counted, often outweigh it.", "Where the asymmetry is near 1, Vzz's sign and axis say little.", "The remaining notes are on the crystal's structure and ground state.", "The crystal's relaxation began in space group Pnma with 24 atoms in the primitive cell, and ended within 0.03 Å of the higher symmetry of space group Cmcm."]}, "run_times": {"this_property": ["r²SCAN single point with electric field gradients (12 atoms, 144 k-points): 27 s on 4 vCPUs (Intel Xeon).", "r²SCAN single point (12 atoms, 144 k-points): 50 s on 4 vCPUs (Intel Xeon).", "Together these used 5.1 vCPU-minutes."]}}